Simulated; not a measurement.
{"formula": "SmFeGe2O7", "space_group": "P2_1/c", "property": "effective masses", "method": {"name": "r²SCAN+U without spin–orbit coupling or phonons, as the bare bands' conductivity masses, averaged over each edge's carriers at 300 K", "program": "Our DFT code and BoltzTraP2 26.3.1"}, "notes": ["A carrier's mass is the harmonic mean over directions.", "The distance to the next band is the least at one k-point, among the states within 0.1 eV of the edge.", "The masses are averaged over magnetic domains.", "Real 4f levels, which are left out, can lie within the gap, and then take the place of a band edge.", "The moments are held in their order, which a real crystal may have lost at 300 K. Another order, even of nearly the same energy, can halve or double a heavy mass.", "Values are capped at 50 mₑ. A heavier mass is only rough, and the interpolation's noise can make it far too light.", "These masses can depend strongly on the U, and with the same U two codes differed by a quarter in one of our tests. Real carriers in such a crystal may hop as small polarons, which are left out.", "The remaining notes are on the crystal's structure and ground state.", "Sm is calculated as trivalent, with its 4f electrons held in the core, so their moment and levels are left out. Its PAW file is pslibrary's, regenerated with an added f projector that was set by agreement with VASP.", "Sm's empty 4f level may really lie below the conduction band, and narrow the gap.", "In our tests on oxides, the gap in r²SCAN with a U missed measured ones by 0.5 eV on average, and was about as often too wide as too narrow.", "r²SCAN+U can choose the wrong magnetic order, or give one to a crystal that really has none."], "caution": "Some of these results are doubtful; see the notes after them.", "structure": {"cell": {"a": 7.189, "b": 6.614, "c": 12.918, "beta": 117.28}, "sites": [["Sm", "4e", 0.2384, 0.1463, 0.4754], ["Fe", "4e", 0.2095, 0.1015, 0.7315], ["Ge", "4e", 0.2187, 0.6573, 0.4628], ["Ge", "4e", 0.2969, 0.5889, 0.723], ["O", "4e", 0.0111, 0.6652, 0.9261], ["O", "4e", 0.1499, 0.8113, 0.6866], ["O", "4e", 0.2105, 0.0484, 0.877], ["O", "4e", 0.2146, 0.1078, 0.2817], ["O", "4e", 0.2566, -0.0008, 0.0824], ["O", "4e", 0.4121, 0.6726, 0.9842], ["O", "4e", 0.4329, 0.1249, 0.6915]], "relaxed_in": "r²SCAN+U (U = 2.5 eV on Fe)", "starting_structure": "a calculated one from the Materials Project"}, "values": {"electron_mass_mₑ": "over 50", "electron_masses_by_direction_mₑ": {"at 3° from a": "over 50", "along b": "over 50", "at 3° from the normal to the ab plane": "over 50"}, "electron_density_of_states_mass_mₑ": 23, "effective_density_of_conduction_states_at_300_K_per_cm3": 2.7e+21, "distance_to_the_next_conduction_band_of_its_spin_eV": 0.0, "hole_mass_mₑ": 19, "hole_masses_by_direction_mₑ": {"along b": 13, "at 6° from c": 19, "at 6° from the normal to the bc plane": 35}, "hole_density_of_states_mass_mₑ": 14, "effective_density_of_valence_states_at_300_K_per_cm3": 1.4e+21, "distance_to_the_next_valence_band_of_its_spin_eV": 0.0}, "ground_state": {"method": "r²SCAN+U", "program": "our DFT code", "energy_above_hull_meV_per_atom": 3, "magnetic_order_without_4f_moments": "antiferromagnetic"}, "notes_on_the_results": {"notes": ["Electrons: 70 mₑ at 3° from a, 71 along b and 550 at 3° from the normal to the ab plane, with a harmonic mean of 100. Their density-of-states mass, with all bands and valleys, is 22.5 mₑ. At the edge's own wavevector, the next band of its spin lies 0.01 eV higher. Among the states within 0.1 eV of the edge, that vertical distance falls to zero.", "The magnetic cell is twice as large as the crystal's primitive cell. That folds the bands, so the next band can be the same one, brought from another wavevector."], "on_the_method": {"known_error": "We have no test on magnets or on bands as narrow as its electrons' and holes', whose masses depend strongly on the functional and the U, and whose real carriers often hop as small polarons."}}, "run_times": {"this_property": ["Our DFT code, r²SCAN+U single point with band energies, 11 runs (88 atoms, 45 k-points, spin-polarised): from 91 s (bands at 1 k-point) to 12 min (bands at 104 k-points) on 16 vCPUs, summing to 70 min.", "BoltzTraP2, band interpolation and Boltzmann transport (88 atoms, 54 bands, 284 irreducible k-points): 8 s on 4 vCPUs (Intel Xeon).", "Together these used 19 vCPU-hours."]}}